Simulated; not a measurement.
{"material": "amorphous SiO₂/largely crystalline HfO₂ with an oxide layer of 75% Ga and 25% Y", "family": "dipole layers between amorphous silica and largely crystalline hafnia", "design": {"dopant": "Ga", "codopant": "Y", "share": 25}, "added_cations_1e14_per_cm2": {"Ga": 5.44, "Y": 1.81}, "method": "Learned potentials made this structure. NEP89 quenched the two films, and PET-MAD relaxed them, and then, with every mass set to 25 u, melted the middle of the stack at 5000 K, held it at 3200 K for 4.5 ps, cooled it to 1400 K in 9 ps and then to 100 K, and relaxed it. r²SCAN at 500 eV (PAW, Γ point, dipole correction) then relaxed it for up to 12 steps, towards 0.12 eV/Å. Atoms tagged 0 stayed where the potentials put them, and those tagged 2 moved as one body. The undoped stacks' and crystalline oxides' values were calculated beforehand in the DFT code, with the same PAW files. A threshold shift is the vacuum step of a blank, which is the same stack with a layer of HfO₂, less this stack's.", "check_against_measurements": "This method missed its check: for six elements, differences between mean shifts were 0.32 V off, where 0.25 was allowed and predicting no change gives 0.44. That supports a large change's direction, and not its size. The other quantities are unchecked. No measured shift was compared for Ga. Measured with Y alone, in other stacks: −0.14 V for 0.1 nm of its oxide, and −0.22 V for 0.7 nm (Zheng et al., IEEE Transactions on Electron Devices, 2022).", "limits": "There is no silicon channel, gate metal or fixed charge, and the layer was put at the interface by hand. The potentials have no explicit long-range electrostatics. PET-MAD's energies favour large dipoles more than r²SCAN's do, so it probably exaggerates differences between layers. The slab's free faces can set its gap. The melt's height is fixed by an assumed volume for each oxide, which the added thickness mostly repeats.", "note": "This is one small glass. Its step scatters from glass to glass by 0.6 to 1.2 V, depending on the layer, so only the mean of many is a prediction. A state's shares are as the DFT code divides it among the atoms, and another division would give other shares.", "zero_of_the_shifts": "The blank only adds HfO₂ to HfO₂, which should shift nothing, yet its vacuum step lies 0.26 ± 0.05 V from that of the stack with no layer, for an unknown cause. So the zero of these shifts is unsure by about that much, and those from the blank were mostly more negative than the measured ones. This layer's mean shift is negative from the blank and positive from the stack with no layer, so the calculation doesn't show which way it moves a threshold.", "threshold_shift_of_all_cells_V": {"mean": -0.03, "standard_error": 0.063, "cells": 128, "mean_from_the_stack_with_no_layer": 0.234}, "r2SCAN": {"vacuum_step_hafnia_less_silica_eV": -1.115, "slab_gap_eV": 4.013, "highest_filled_state_shares": {"O": 0.93, "Si": 0.0, "Hf": 0.06, "Ga": 0.0, "Y": 0.0}, "lowest_empty_state_shares": {"O": 0.55, "Si": 0.03, "Hf": 0.16, "Ga": 0.25, "Y": 0.01}, "threshold_shift_V": -0.28, "largest_force_left_eV_per_angstrom": 0.108, "dopants": {"Ga": {"effective_coordination_number": 4.09, "oxygen_bond_angstrom": 1.879, "share_of_its_oxygens_on_Si": 0.4, "share_of_its_oxygens_on_Hf": 0.55}, "Y": {"effective_coordination_number": 6.21, "oxygen_bond_angstrom": 2.249, "share_of_its_oxygens_on_Si": 0.08, "share_of_its_oxygens_on_Hf": 0.85}}, "Si_O_Si_bridges": 42, "oxygens_on_one_Si": 12, "O_O_bonds": 0}, "structure_from_the_learned_potentials": {"cell_angstrom": [10.5, 10.5, 29.0], "elements": "O O Si O Si O O O O O Si Si O O O O O O O Si O O Si O O O O O Si O O O O Si O Si O Si O O Si O O O Si O O O Si O Si Si Si Si Si O O O O O O O O O Si Si Si Si O Si O Si O O O Hf O O O O O O O Hf Hf O O O O O Hf Hf O O O O O O Hf Hf O O Hf O Hf O O Hf Hf O Hf Hf O O Hf O Hf O O Hf O O O O O O Hf O Hf O O Hf O O O Hf O Hf Hf O O Hf Hf O O O Ga Y O Ga Ga Ga Ga O O O O O O O Y O O Ga", "tags": "11101100100001111100010011001010101110101001101101000000001100000111111121221212111222211121221111211111122112211222122221212222112211121122211211111111111111111111", "positions_angstrom": [[2.004, 3.438, 12.191], [10.194, 4.654, 9.636], [1.299, 0.659, 9.445], [2.556, 7.418, 8.859], [9.069, 9.16, 16.509], [7.136, 1.22, 12.572], [2.048, 0.667, 8.032], [3.734, 3.728, 6.098], [1.348, 9.61, 9.983], [0.396, 8.59, 7.814], [4.088, 7.032, 8.508], [5.14, 9.681, 6.979], [4.251, 5.845, 7.421], [3.414, 9.831, 15.215], [2.364, 1.081, 13.278], [7.882, 3.829, 12.587], [0.157, 7.29, 10.001], [9.358, 2.024, 13.71], [7.866, 5.01, 7.709], [4.957, 4.532, 6.782], [5.914, 10.472, 8.181], [8.196, 0.006, 9.484], [1.022, 4.642, 8.672], [4.654, 8.32, 7.718], [8.963, 2.095, 10.99], [6.375, 8.989, 10.422], [7.579, 8.41, 8.01], [7.849, 2.363, 8.448], [8.334, 2.259, 12.478], [9.134, 9.117, 5.937], [2.073, 8.118, 17.942], [1.551, 3.405, 7.76], [7.09, 4.219, 10.079], [1.189, 8.236, 9.162], [5.222, 7.807, 14.811], [10.127, 5.932, 10.69], [5.089, 9.9, 12.769], [7.139, 3.821, 8.528], [3.429, 5.57, 11.92], [9.204, 5.132, 5.566], [2.074, 4.843, 11.443], [6.347, 9.361, 5.904], [3.873, 10.435, 6.306], [2.195, 4.831, 9.797], [6.031, 8.789, 11.998], [7.524, 7.031, 5.823], [6.088, 5.595, 11.996], [7.631, 8.925, 15.765], [2.306, 0.413, 6.448], [2.074, 1.466, 10.586], [7.704, 5.474, 6.16], [7.001, 9.549, 9.004], [0.225, 5.644, 5.954], [2.143, 3.384, 6.218], [7.676, 8.526, 6.384], [5.615, 3.677, 7.999], [6.231, 4.824, 5.754], [2.024, 1.841, 5.715], [4.881, 6.486, 9.795], [10.356, 1.293, 9.058], [0.423, 7.21, 5.498], [0.58, 5.734, 7.547], [1.295, 9.807, 5.782], [1.266, 4.502, 5.389], [0.193, 8.676, 6.222], [4.764, 6.246, 11.38], [7.455, 4.906, 11.473], [8.811, 1.492, 9.494], [8.627, 6.014, 11.258], [9.522, 2.389, 15.284], [4.316, 2.165, 11.871], [2.716, 1.986, 11.985], [9.138, 7.036, 21.776], [1.405, 3.251, 18.074], [7.388, 9.788, 23.55], [5.641, 8.499, 23.17], [3.883, 8.43, 19.867], [2.142, 4.516, 21.586], [5.057, 8.684, 17.675], [3.892, 2.106, 23.609], [7.471, 0.478, 19.807], [5.073, 1.314, 14.781], [2.281, 0.461, 17.994], [9.144, 3.257, 23.174], [0.39, 0.672, 22.076], [5.646, 4.507, 21.59], [0.394, 2.106, 23.603], [9.432, 2.532, 18.613], [0.379, 0.385, 19.808], [6.996, 5.502, 15.441], [9.139, 8.5, 23.168], [8.976, 9.353, 19.508], [3.885, 9.79, 23.544], [7.389, 7.348, 23.597], [3.802, 3.138, 19.416], [2.909, 2.352, 16.265], [3.77, 5.77, 19.947], [5.261, 5.906, 17.668], [7.39, 5.917, 22.07], [0.454, 1.429, 17.932], [7.266, 8.456, 19.565], [3.642, 4.858, 15.578], [5.641, 9.623, 19.436], [8.99, 10.472, 17.599], [2.108, 9.545, 19.485], [3.887, 7.35, 23.596], [3.89, 4.545, 23.542], [2.258, 4.395, 19.549], [1.898, 4.402, 16.266], [0.386, 9.791, 23.541], [3.888, 5.919, 22.07], [7.51, 1.812, 18.032], [7.495, 5.667, 19.982], [7.394, 2.104, 23.611], [3.891, 0.672, 22.082], [0.392, 4.546, 23.538], [3.86, 7.178, 18.293], [5.644, 9.758, 21.592], [2.141, 7.038, 21.772], [5.644, 3.254, 23.177], [2.143, 1.786, 21.788], [5.727, 0.634, 17.81], [5.64, 7.032, 21.78], [0.31, 8.295, 19.706], [2.138, 9.762, 21.586], [9.142, 4.511, 21.587], [2.143, 3.258, 23.172], [5.643, 1.783, 21.795], [3.621, 8.46, 13.833], [0.168, 1.485, 15.975], [9.141, 1.786, 21.79], [7.392, 0.669, 22.083], [0.383, 5.464, 19.827], [7.285, 3.183, 19.409], [0.787, 6.227, 16.125], [2.139, 8.502, 23.166], [10.134, 3.935, 15.424], [3.966, 1.758, 18.028], [0.389, 5.921, 22.064], [7.395, 4.544, 23.545], [9.134, 9.761, 21.59], [8.936, 4.409, 19.461], [0.412, 6.858, 18.178], [0.39, 7.35, 23.592], [0.713, 5.618, 11.863], [10.333, 9.134, 15.537], [7.182, 7.329, 14.584], [5.652, 4.557, 19.336], [5.584, 3.184, 17.354], [3.188, 1.175, 14.893], [0.336, 7.506, 14.82], [5.401, 4.748, 16.224], [8.902, 5.312, 15.871], [4.677, 7.747, 12.012], [8.129, 2.291, 16.134], [9.304, 5.366, 17.712], [1.869, 7.655, 13.869], [9.309, 8.04, 17.684], [7.188, 8.167, 12.896], [3.97, 0.492, 19.865], [5.591, 9.812, 15.893], [2.319, 5.58, 17.909], [9.077, 6.749, 14.686], [5.412, 1.262, 12.984]]}, "structure_after_r2SCAN": {"cell_angstrom": [10.5, 10.5, 29.0], "elements": "O O Si O Si O O O O O Si Si O O O O O O O Si O O Si O O O O O Si O O O O Si O Si O Si O O Si O O O Si O O O Si O Si Si Si Si Si O O O O O O O O O Si Si Si Si O Si O Si O O O Hf O O O O O O O Hf Hf O O O O O Hf Hf O O O O O O Hf Hf O O Hf O Hf O O Hf Hf O Hf Hf O O Hf O Hf O O Hf O O O O O O Hf O Hf O O Hf O O O Hf O Hf Hf O O Hf Hf O O O Ga Y O Ga Ga Ga Ga O O O O O O O Y O O Ga", "tags": "11101100100001111100010011001010101110101001101101000000001100000111111121221212111222211121221111211111122112211222122221212222112211121122211211111111111111111111", "positions_angstrom": [[2.069, 3.489, 12.181], [10.194, 4.654, 9.635], [1.274, 0.656, 9.426], [2.556, 7.418, 8.859], [9.169, 9.642, 16.325], [7.23, 1.31, 12.63], [2.048, 0.667, 8.032], [3.734, 3.728, 6.098], [1.346, 9.617, 9.978], [0.396, 8.59, 7.814], [4.088, 7.032, 8.508], [5.14, 9.681, 6.979], [4.251, 5.845, 7.421], [3.508, 10.176, 15.237], [2.518, 1.116, 13.168], [7.827, 3.914, 12.552], [0.162, 7.293, 9.996], [9.526, 2.289, 13.572], [7.866, 5.01, 7.709], [4.957, 4.532, 6.782], [5.914, 10.472, 8.181], [8.167, 0.015, 9.536], [1.022, 4.642, 8.672], [4.654, 8.32, 7.718], [8.968, 2.179, 10.935], [6.305, 8.979, 10.35], [7.579, 8.41, 8.01], [7.849, 2.363, 8.448], [8.388, 2.385, 12.432], [9.134, 9.117, 5.937], [2.19, 8.614, 17.739], [1.551, 3.405, 7.76], [7.056, 4.26, 10.066], [1.189, 8.236, 9.162], [5.305, 8.214, 14.737], [10.118, 5.941, 10.678], [5.093, 10.109, 12.606], [7.139, 3.821, 8.528], [3.394, 5.688, 11.919], [9.204, 5.132, 5.566], [2.08, 4.898, 11.434], [6.347, 9.361, 5.904], [3.873, 10.435, 6.306], [2.194, 4.855, 9.792], [6.005, 8.915, 11.931], [7.524, 7.031, 5.823], [6.072, 5.705, 11.99], [7.743, 9.351, 15.584], [2.306, 0.413, 6.448], [2.013, 1.524, 10.54], [7.704, 5.474, 6.16], [7.001, 9.549, 9.004], [0.225, 5.644, 5.954], [2.143, 3.384, 6.218], [7.676, 8.526, 6.384], [5.615, 3.677, 7.999], [6.231, 4.824, 5.754], [2.024, 1.841, 5.715], [4.866, 6.535, 9.817], [10.327, 1.255, 9.015], [0.423, 7.21, 5.498], [0.58, 5.734, 7.547], [1.295, 9.807, 5.782], [1.266, 4.502, 5.389], [0.193, 8.676, 6.222], [4.736, 6.368, 11.41], [7.412, 4.991, 11.44], [8.802, 1.493, 9.485], [8.61, 6.064, 11.211], [9.679, 2.821, 15.097], [4.352, 2.263, 11.626], [2.766, 2.051, 11.869], [9.252, 7.621, 21.567], [1.514, 3.776, 17.886], [7.502, 10.374, 23.34], [5.755, 9.085, 22.96], [3.977, 8.994, 19.662], [2.257, 5.101, 21.377], [5.255, 9.142, 17.533], [4.006, 2.691, 23.399], [7.587, 1.039, 19.591], [5.105, 1.653, 14.588], [2.391, 0.969, 17.844], [9.258, 3.842, 22.965], [0.504, 1.257, 21.866], [5.76, 5.093, 21.38], [0.508, 2.691, 23.394], [9.537, 3.069, 18.396], [0.471, 0.936, 19.621], [7.111, 5.896, 15.284], [9.253, 9.086, 22.959], [9.094, 9.905, 19.313], [4.0, 10.375, 23.335], [7.504, 7.933, 23.387], [3.916, 3.704, 19.174], [3.027, 2.795, 16.084], [3.884, 6.334, 19.741], [5.322, 6.374, 17.438], [7.504, 6.502, 21.86], [0.57, 1.967, 17.768], [7.398, 9.008, 19.447], [3.752, 5.29, 15.356], [5.766, 10.159, 19.252], [9.076, 10.974, 17.377], [2.194, 10.04, 19.293], [4.001, 7.935, 23.386], [4.004, 5.13, 23.332], [2.38, 4.948, 19.34], [2.007, 4.887, 16.07], [0.5, 10.376, 23.331], [4.003, 6.504, 21.86], [7.6, 2.35, 17.822], [7.613, 6.213, 19.76], [7.508, 2.689, 23.401], [4.005, 1.257, 21.872], [0.506, 5.132, 23.328], [3.976, 7.702, 18.093], [5.758, 10.344, 21.382], [2.255, 7.624, 21.562], [5.758, 3.839, 22.967], [2.257, 2.371, 21.578], [5.846, 1.12, 17.601], [5.754, 7.618, 21.57], [0.434, 8.836, 19.5], [2.252, 10.347, 21.377], [9.256, 5.096, 21.377], [2.257, 3.843, 22.963], [5.757, 2.368, 21.585], [3.664, 8.869, 13.781], [0.334, 1.953, 15.811], [9.255, 2.372, 21.581], [7.506, 1.254, 21.874], [0.501, 6.023, 19.613], [7.399, 3.722, 19.208], [0.9, 6.703, 15.924], [2.253, 9.087, 22.956], [10.279, 4.376, 15.172], [4.094, 2.259, 17.853], [0.503, 6.506, 21.855], [7.509, 5.13, 23.335], [9.248, 10.347, 21.38], [9.045, 4.943, 19.264], [0.519, 7.372, 17.955], [0.505, 7.936, 23.382], [0.694, 5.625, 11.862], [10.424, 9.584, 15.343], [7.262, 7.71, 14.498], [5.773, 5.094, 19.139], [5.733, 3.648, 17.158], [3.227, 1.494, 14.815], [0.384, 7.954, 14.611], [5.498, 5.195, 16.027], [9.026, 5.717, 15.668], [4.672, 7.872, 12.032], [8.276, 2.792, 15.925], [9.426, 5.851, 17.492], [1.904, 8.091, 13.648], [9.408, 8.546, 17.518], [7.233, 8.395, 12.779], [4.134, 1.075, 19.668], [5.73, 10.248, 15.744], [2.457, 6.082, 17.684], [9.163, 7.164, 14.51], [5.463, 1.476, 12.81]]}, "run_times": ["melt and quench of 2 cells with the learned potential PET-MAD, 64 runs (164 atoms): 2,656 to 9,174 s each on 4 vCPUs (AMD EPYC, Intel Xeon).", "r²SCAN relaxation, 128 runs (164 atoms): 116 to 869 s each on 16 vCPUs (AMD EPYC, Intel Xeon).", "HSE06 single point, 4 runs (164 atoms): 796 to 1,583 s each on 16 vCPUs (Intel Xeon)."]}